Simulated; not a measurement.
{"formula": "Ag4Zn2Al5", "space_group": "C2/m", "property": "Bader charges", "method": {"name": "r²SCAN, with Bader's analysis of the density", "program": "our DFT code", "known_error": "In our tests on over 100 crystals, our DFT code's and VASP's mean charges of an element differed by 0.01 e in the median, and by about 0.3 e at most, in perchlorates, where our DFT code's match a calculation with all the electrons."}, "notes": ["Sites are numbered by element in the order of the structure's list, and are given only where an element's atoms differ by 0.05 e or more.", "A Bader charge is not an oxidation state: in a salt it's usually smaller, and in an alloy it also counts how the atoms share the space.", "Our own script averages the atoms' charges, and gives any maximum of the density on a bond between two like atoms of a non-metal or metalloid to those atoms.", "Electrons between the atoms, as in an electride, count as an atom's unless the density has a maximum there."], "values": {"mean_charges_e": {"Ag": -1.11, "Zn": -0.19, "Al": 0.96}, "charges_of_unlike_sites_e": {"Ag1": -1.22, "Ag2": -0.99, "Al1": 0.93, "Al2": 1.05, "Al3": 0.89}, "mean_basin_volumes_Å3": {"Ag": 22.1, "Zn": 15.5, "Al": 12.4}}, "structure": {"cell": {"a": 18.208, "b": 3.09, "c": 6.476, "beta": 94.74}, "sites": [["Ag", "4i", 0.2269, 0, 0.8189], ["Ag", "4i", 0.4552, 0, 0.6715], ["Zn", "4i", 0.0827, 0, 0.6737], ["Al", "2a", 0, 0, 0], ["Al", "4i", 0.3162, 0, 0.5152], ["Al", "4i", 0.3682, 0, 0.9787]], "relaxed_in": "r²SCAN", "starting_structure": "a calculated one from the Alexandria database"}, "ground_state": {"method": "r²SCAN", "program": "our DFT code", "energy_above_hull_meV_per_atom": 32, "magnetic_order": "none"}, "run_times": {"this_property": ["Our DFT code, r²SCAN single point with Bader charges (11 atoms, 560 k-points): 18 s on 16 vCPUs (AMD EPYC)."]}}